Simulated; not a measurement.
{"formula": "Co2RuIr", "space_group": "I-4m2", "property": "orbital make-up of the electronic states", "method": {"name": "r²SCAN, with Löwdin's projections of the states", "program": "our DFT code", "known_error": "In our tests on 61 crystals, our DFT code and VASP agreed within 0.05 eV on a centre and 1 point on a share nine times in ten, but another choice of orbitals often changes a share by 10 to 60% of itself, and typically moves a centre by 0.1 eV, or by 0.3 for an early metal's d and 0.7 for a metal's p."}, "notes": ["Our DFT code projects the states on free atoms' orbitals, made orthogonal by Löwdin's method, and our own script averages over energy, so counts and shares are approximate.", "A shell's centre is the mean energy of the middle 80% of its filled states, over all its element's atoms, and its marks are the means around their 10% and 90% points. Its count includes its share of the bonds, so a formally empty shell has one too.", "Energies are from the Fermi level, and states are counted down to −12 eV. A shell may have gaps between its marks, so its centre is a mean and needn't be a level. Weight in a distant band can pull a mark far out, and the centre too.", "Densities of states are of both spins, and are converged to about 5%, except beside narrow peaks and in dips. Those at the Fermi level are averaged over about 0.1 eV, so beside a steep edge they take in its tail.", "The rest of the states lies in shells that aren't named, such as most elements' outer s, or in no orbital, as between the atoms. Most metals' empty p shells aren't projected on, so their neighbours' counts and shares take in part of that weight.", "These states are calculated without spin–orbit coupling, which would split Ir 5d.", "The remaining notes are on the crystal's structure and ground state.", "r²SCAN puts the magnetic metals Cr, Fe and Co too low in energy beside many of their compounds, so one that has been made can seem unstable, most of all where that element is among its competing phases.", "r²SCAN can give a metal moments that are too large, or that the real one lacks, and can choose the wrong order."], "structure": {"cell": {"a": 3.66, "c": 7.452}, "sites": [["Co", "2a", 0, 0, 0], ["Co", "2c", 0, 0.5, 0.25], ["Ru", "2b", 0, 0, 0.5], ["Ir", "2d", 0, 0.5, 0.75]], "relaxed_in": "r²SCAN", "starting_structure": "a calculated one from the Alexandria database"}, "values": {"filled_shells": {"Co 3d": {"electrons_per_atom": 7.7, "centre_eV": -2.71, "lower_mark_eV": -5.1, "upper_mark_eV": -0.7}, "Ru 4d": {"electrons_per_atom": 7.3, "centre_eV": -3.3, "lower_mark_eV": -5.9, "upper_mark_eV": -0.7}, "Ir 5d": {"electrons_per_atom": 7.9, "centre_eV": -3.76, "lower_mark_eV": -5.9, "upper_mark_eV": -0.9}}, "states_at_the_fermi_level_per_eV_per_atom": 1.14, "mean_states_per_eV_per_atom_in_ranges_from_the_fermi_level": {"−1.5 to 0 eV": 1.19, "−0.3 to 0 eV": 1.1, "0 to 0.3 eV": 1.09, "0 to 1.5 eV": 1.15}, "shares_at_the_fermi_level_percent": {"Co 3d": 50, "Ru 4d": 27, "Ir 5d": 19, "the rest": 5}, "states_at_the_fermi_level_per_eV_per_atom_of_its_element": {"Co 3d": 1.13, "Ru 4d": 1.21, "Ir 5d": 0.85}}, "ground_state": {"method": "r²SCAN", "program": "our DFT code", "energy_above_hull_meV_per_atom": 144, "magnetic_order": "ferromagnetic"}, "notes_on_the_results": {"notes": ["Within 1.5 eV of the Fermi level the density of states, per eV and atom and averaged over about 0.1 eV, is highest (1.50) at −1.40 eV. Within 1.5 eV of the Fermi level it is lowest (1.00) at +0.95 eV."]}, "run_times": {"this_property": ["Our DFT code, r²SCAN single point with density of states (4 atoms, 11×11×11 k-mesh, 20×20×20 k-mesh for the density of states, spin-polarised): 39 s on 16 vCPUs (AMD EPYC)."]}}